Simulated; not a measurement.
{"formula": "CuIn2F8", "space_group": "C2/m", "property": "magnetic ordering temperature, exchange couplings and magnons", "method": {"name": "r²SCAN+U (U = 3 eV on Cu) fit to collinear orders' energies, with a classical Monte Carlo", "program": "The DFT code and UppASD 6.0.2", "known_error": "Our tests had too few crystals with such spins to give its error."}, "notes": ["The couplings are from the energies of collinear orders, with the relaxed crystal held. 10 runs were made, in cells of up to 22 atoms. The k-meshes have 32 to 40 points.", "The Curie–Weiss temperature is much rougher than an ordering temperature, and can have the wrong sign where couplings compete.", "With the same couplings, quantum spins S would have mean-field and Curie–Weiss temperatures (S + 1)/S times as large as these classical ones.", "With a U the couplings and magnons may still be too strong. Classical spins order too low, which can hide that in the temperature.", "The remaining notes are on the crystal's structure and ground state.", "In our tests on five chlorides and bromides, the gap in r²SCAN with a U was up to 1.5 eV too narrow. We have tested no fluoride, whose gap may be several eV too narrow.", "r²SCAN+U can choose the wrong magnetic order, or give one to a crystal that really has none."], "values": {"neel_temperature_K": null}, "structure": {"cell": {"a": 8.78, "b": 6.645, "c": 4.91, "beta": 104.29}, "sites": [["Cu", "2a", 0, 0, 0], ["In", "4i", 0.3196, 0, 0.5717], ["F", "4i", 0.1433, 0, 0.7802], ["F", "4i", 0.4343, 0, 0.2398], ["F", "8j", 0.1496, 0.1959, 0.2831]], "relaxed_in": "r²SCAN+U (U = 3 eV on Cu)", "starting_structure": "a calculated one from the Alexandria database"}, "ground_state": {"method": "r²SCAN+U", "program": "dft", "energy_above_hull_meV_per_atom": 26, "magnetic_order": "antiferromagnetic"}, "notes_on_the_results": {"notes": ["Without a U, this fit gave KCuF₃ five times its measured temperature, so with spins on Cu none of the figures below is given as a value.", "They are fitted to E = −Σ J e·e over pairs of unit vectors, so a positive J favours parallel spins. There are 5 couplings, out to 8.3 Å, which take in those of longer bonds. The fit has no separate term for one bond within that reach, at 8.07 Å, so its coupling is either missing or taken in by others. They have as many terms as there are energies, so nothing tests the fit. The spins are Cu 1.0 μB, by the orders' net moments.", "The chief couplings in meV, each with the first atom's number of such neighbours and how their spins lie: Cu–Cu −0.13 (2 at 4.91 Å, opposed), −0.29 (4 at 5.51 Å, opposed), −0.02 (4 at 6.62 Å, parallel), 0.00 (2 at 6.65 Å, parallel), 0.00 (4 at 8.26 Å, opposed).", "All of one atom's couplings add up to: Cu +1.32 meV. In such a sum each counts as positive where it favours this order. In the model, parallel spins lie 1.4 meV per spin above this order, with the structure held.", "In the model this order is stable against every small turn, so no spiral, canting or other order lies lower.", "In a classical Monte Carlo (UppASD) it orders at 3.4 K, against 5.1 K in mean field. The Curie–Weiss temperature is −5.8 K for these classical spins.", "Magnons, by UppASD's linear spin-wave theory without anisotropy: their band is 2.8 meV wide, and long waves travel at 1.7 km/s in the fastest direction and 0.67 in the slowest."]}, "run_times": {"this_property": ["r²SCAN+U single point, 6 runs (22 atoms, 36 k-points, spin-polarised): 21 to 35 s each on 4 vCPUs (Intel Xeon), summing to 2.8 min.", "r²SCAN+U single point, 4 runs (22 atoms, spin-polarised): from 5 s (32 k-points) to 20 s (40 k-points) on 16 vCPUs, summing to 48 s.", "UppASD, classical Heisenberg Monte Carlo temperature scan with the model's ground state and spin waves (2 spins and 16 couplings per cell, supercells of some thousands of spins): 35 s on 16 vCPUs (AMD EPYC).", "Together these used 33 vCPU-minutes."]}}